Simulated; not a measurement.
{"formula": "MgAl2Cl8", "space_group": "C2/c", "property": "relaxed structure and formation energy", "method": {"name": "r²SCAN+rVV10", "program": "dft", "known_error": "On crystals of molecules or chains in our tests, it missed measured formation enthalpies by 0.07 eV per atom and volumes by 3% on average. Its competing phases and elements may have used any of our builds. Put on one zero, their energies agreed within 0.13 meV per atom in nine of ten, but about one magnetic run in fifty ended in another state."}, "notes": ["A learned potential took the relaxation's first steps, and DFT finished it. No distortion of lower symmetry was looked for, except any that an order of spins or orbitals brings, so the crystal may be unstable against one.", "The hull is built from a list of measured and predicted phases of these elements, in the same method. Most of those were relaxed by a learned potential and then loosely by DFT, which in a few left the potential's cell as it was.", "A label such as Cl1 counts that element's sites, in the structure's order.", "The formation energy is relative to hcp Mg, fcc Al and Cl₂ molecules.", "The gap of a halide in r²SCAN+rVV10 is typically 25 to 35% too narrow, by our tests."], "caution": "Some of these results are doubtful; see the notes after them.", "values": {"formation_energy_eV_per_atom": -1.937, "energy_above_hull_meV_per_atom": 20, "cohesive_energy_eV_per_atom": 3.74, "band_gap_eV": 5.88, "gap_is_direct": false, "least_direct_gap_eV": 5.9, "density_g_per_cm3": 2.16, "volume_Å3_per_atom": 25.3, "magnetic_order": "none", "dimensions_of_bonding": 1, "is_polar": false, "nearest_neighbours_Å": {"Al–Cl": 2.09, "Mg–Cl": 2.5}, "neighbours": {"Mg": "6 Cl (2 at 2.50, 2 at 2.51 and 2 at 2.53 Å) [MgCl₆ octahedron, angles 82 to 97°]", "Al": "4 Cl (1 at 2.09, 2 at 2.17 and 1 at 2.18 Å) [AlCl₄ tetrahedron, angles 99 to 113°]", "Cl1": "1 Al at 2.17 Å and 1 Mg at 2.53 Å", "Cl2": "1 Al at 2.17 Å and 1 Mg at 2.51 Å", "Cl3": "1 Al at 2.18 Å and 1 Mg at 2.50 Å", "Cl4": "1 Al at 2.09 Å"}, "shortest_distances_of_other_pairs_Å": {"Mg–Al": 3.27}, "lowest_mixture_of_other_formulas": [{"formula": "AlCl3", "space_group": "C2/m", "share_of_atoms": 0.727, "formation_energy_eV_per_atom": -1.856, "structure_is_from": "the Materials Project"}, {"formula": "MgCl2", "space_group": "R-3m", "share_of_atoms": 0.273, "formation_energy_eV_per_atom": -2.229, "structure_is_from": "the Materials Project"}], "energy_above_that_mixture_meV_per_atom": 20}, "structure": {"cell": {"a": 16.918, "b": 7.57, "c": 11.626, "beta": 131.61}, "sites": [["Mg", "4e", 0, 0.012, 0.25], ["Al", "8f", 0.0896, 0.2556, 0.0349], ["Cl", "8f", 0.07, 0.2275, 0.6858], ["Cl", "8f", 0.0897, 0.2496, 0.2219], ["Cl", "8f", 0.1598, 0.0185, 0.0291], ["Cl", "8f", 0.1631, 0.4882, 0.0504]], "relaxed_in": "r²SCAN+rVV10", "before_relaxation": {"source": "a calculated one from the Materials Project", "space_group": "C2/c", "cell": {"a": 17.076, "b": 8.047, "c": 11.663, "beta": 130.64}, "sites": [["Mg", "4e", 0, 0.0021, 0.25], ["Al", "8f", 0.0864, 0.2484, 0.0335], ["Cl", "8f", 0.0687, 0.2212, 0.6818], ["Cl", "8f", 0.0873, 0.2302, 0.2201], ["Cl", "8f", 0.1566, 0.0295, 0.0229], ["Cl", "8f", 0.1569, 0.4709, 0.0519]]}}, "notes_on_the_results": {"notes": ["Through its 6 Cl, Mg shares edges with 2 Al, and corners with 2 Al. Through its 4 Cl, Al shares an edge with 1 Mg, and a corner with 1 Mg.", "The strongest bonds, judged by their lengths, form chains, and the shortest contact between those is Cl–Cl at 3.59 Å.", "Learned potentials relaxed some other structures of this formula and put them higher, and DFT didn't calculate them, so one may still be lower.", "No moments survive from a start with parallel spins.", "The band gap is indirect, from a point near k = (0.1, 0.28, 0.12) to Γ. At their nearest, the two edges' k-points lie 0.26 Å⁻¹ apart. The least direct gap lies at Γ. Here k is in the reciprocal axes of the conventional cell."]}, "run_times": {"relaxation_and_ground_state": ["r²SCAN+rVV10 single point (22 atoms, 18 k-points, spin-polarised): 11 s on 16 vCPUs (AMD EPYC).", "r²SCAN+rVV10 relaxation, 2 runs (22 atoms): 13 s (18 k-points, 7 steps) and 13 s (75 k-points, 2 steps) on 16 vCPUs (AMD EPYC).", "r²SCAN+rVV10 single point with band energies, 3 runs (22 atoms, 18 k-points): from 8 s (bands at 15 k-points) to 16 s (bands at 47 k-points) on 16 vCPUs (AMD EPYC), summing to 33 s.", "Together these used 19 vCPU-minutes."]}}